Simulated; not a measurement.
{"formula": "Ti2O3", "space_group": "R-3c", "property": "sound speeds, the Debye temperature, and rough estimates of the thermal conductivity", "method": {"name": "Christoffel's equation for sound, starting from the crystal as relaxed in PBE", "program": "dft", "run_in": "PBE", "by_quantity": ["Debye temperature, longitudinal speed of sound, transverse speed of sound: PBE, from the elastic constants"], "in_general": "The elastic constants, from strained cells in the ground state's own method, give the speeds and the Debye temperature. Cahill's model gives the conductivity of a glass, and Slack's formula a rough one for the crystal, with no scattering calculated and the anharmonicity guessed from Poisson's ratio. In our test on 51 measured crystals, with r²SCAN's elastic constants, Slack's was typically off by a factor of 2.6, either way. The ground state's own program gives the stresses. Our own scripts fit the elastic constants to them, and apply the published formulas."}, "structure": {"cell": {"a": 5.103, "c": 13.992}, "sites": [["Ti", "12c", 0, 0, 0.1548], ["O", "18e", 0.3123, 0, 0.25]], "relaxed_in": "PBE", "starting_structure": "a measured one from the Crystallography Open Database"}, "values": {"longitudinal_sound_speed_of_a_polycrystal_in_km/s": 8.51, "shear_sound_speed_of_a_polycrystal_in_km/s": 4.37, "Debye_mean_of_the_sound_speeds_in_km/s": 4.9, "highest_sound_speed_in_any_direction_in_km/s": 8.67, "lowest_sound_speed_in_any_direction_in_km/s": 4.18, "acoustic_impedance_of_a_polycrystal_in_MRayl": 38.6, "Debye_temperature_from_the_elastic_constants_in_K": 665, "least_lattice_thermal_conductivity_at_300_K_by_Cahill's_model_in_W/(m_K)": 1.45, "lattice_thermal_conductivity_at_300_K_by_Slack's_formula_in_W/(m_K)": null}, "notes_on_the_results": {"notes": ["Sound, from the elastic constants by the DFT code's PBE: in a polycrystal 8.51 km/s lengthwise and 4.37 in shear, from a bulk modulus of 213 GPa, a shear modulus of 86.8 GPa and a density of 4.54 g/cm³. Its acoustic impedance is 38.6 MRayl.", "The three waves' speeds in km/s are 8.53, 4.60 and 4.27 along a; 8.22, 4.51 and 4.51 along c. Over all directions they range from 4.18 to 8.67.", "Debye temperature: 665 K, from a mean speed of 4.90 km/s, which is over the single crystal's directions and weights the slowest waves most.", "Cahill's model gives 1.45 W/(m K) at 300 K for the conductivity that its lattice would have as a glass, which is roughly the least that it could have.", "In PBE it is a metal, whose electrons carry and scatter heat, so Slack's estimate is left out."]}, "run_times": {"this_calculation": ["PBE relaxation in a fixed cell for the elastic constants, 4 runs (10 atoms, 13×13×13 k-mesh): from 52 s (5 steps) to 83 s (6 steps) on 16 vCPUs, summing to 4.6 min."]}}